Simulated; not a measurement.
{"material": "amorphous GaNdO₃ on 4H-SiC", "family": "amorphous insulators on GaN and silicon carbide", "design": {"channel": "4H-SiC", "host": "Nd", "guest": "Ga", "share": 0.5, "nitrogen": 0}, "what": "one periodic stack of amorphous GaNdO₃ and 4H-SiC(0001), with two interfaces", "formula": "Ga20Nd20C120H24O72Si120", "method": "Quenched from the melt with the learned potential PET-MAD, and partly relaxed in r²SCAN (our DFT code) with the channel's inner planes held. The barriers use this stack's line-up, HSE06 edges for the channel, and dielectric-dependent PBE0 edges for the vibrating glass. The channel is two mirrored halves, whose backs are capped with hydrogen and face each other across a gap.", "check_against_measurements": {"summary": "Barriers for holes were compared with 18 photoemission values from three groups, mostly of simple oxides on GaN. A change of insulator within one group's values was 0.63 eV off, against 1.03 eV for predicting no change, but among the metal oxides alone it was hardly better than predicting no change. Barriers for electrons failed the same check (1.6 eV off, no better than no change), and oxynitrides, the interface's own dipole and the other properties are unchecked.", "properties": {"barrier for holes": {"bar": "missed, with an error in a change of 0.63 eV, where 0.5 was allowed and predicting no change gives 1.03", "least_change_taken_as_resolved": "0.65 eV"}}, "failed": {"barrier for electrons": "an error in a change of 1.63 eV, against a bar of 0.50 and 1.60 for predicting no change"}}, "known_limit": "Against 12 measured cases on GaN and SiC, ten of this method's conduction edges were within about 0.8 eV, as often high as low. MgO's was about 3 eV too low, and that of an oxide of Al and Ti 1.5 eV too high. So a change in the barrier for electrons between insulators was no better than predicting none. Where our DFT code holds a lanthanide's 4f shell in the core, it uses pslibrary's PAW files with an added f projector. That projector was set by agreement with VASP, so a repeat in VASP isn't wholly independent.", "caveats": ["The learned potential treated Nd as La. DFT has Nd with its 4f shell in the core, so the edges leave out any 4f levels.", "By our own rule, a cell is partly crystallised if its cations' strongest Bragg peak is over half a perfect crystal's. Glassy ones have 0.15 to 0.4 of it, and some lie between.", "The hybrid's gaps of these glasses can miss those of real films by about 2 eV either way. Silica's is 9.9 eV against a measured 8.9 (Afanas'ev and Stesmans, 2000), and MgO's barriers on GaN are 2.3 eV for holes and 0.1 for electrons, against a measured 1.2 and 2.8 (Supardan and colleagues, 2019)."], "quench_ps": 13.8, "partly_crystallised": false, "strongest_bragg_peak_of_the_cations": 0.212, "barriers_ev": {"electrons": 0.138, "holes": 1.889}, "r2scan_gap_at_one_k_point_ev": 2.76, "largest_force_left_ev_angstrom": 0.537, "structure_from_learned_potential": {"lattice_angstrom": [[9.228, 5.328, 0.0], [-9.228, 5.328, 0.0], [0.0, 0.0, 45.865]], "sites_fractional": [["Si", 0.0004, 0.5009, 0.596], ["Si", 0.1678, 0.8389, 0.5977], ["Si", 0.9998, 0.0031, 0.5973], ["Si", 0.1681, 0.3355, 0.5967], ["Si", 0.3362, 0.6695, 0.5993], ["Si", 0.3295, 0.1656, 0.6001], ["Si", 0.5059, 0.5024, 0.5986], ["Si", 0.6701, 0.8352, 0.5978], ["Si", 0.4983, 0.0002, 0.5968], ["Si", 0.6651, 0.336, 0.5974], ["Si", 0.8348, 0.6688, 0.5967], ["Si", 0.8289, 0.1657, 0.5961], ["C", 0.1687, 0.6691, 0.5846], ["C", 0.3345, 0.0033, 0.584], ["C", 0.1671, 0.1684, 0.5842], ["C", 0.3369, 0.503, 0.5852], ["C", 0.5011, 0.8346, 0.5846], ["C", 0.4976, 0.3324, 0.5848], ["C", 0.6681, 0.668, 0.5835], ["C", 0.8334, 0.0025, 0.5835], ["C", 0.6643, 0.1679, 0.5839], ["C", 0.833, 0.5008, 0.5837], ["C", 0.0003, 0.8361, 0.5835], ["C", 0.9987, 0.3323, 0.5834], ["Si", 0.1674, 0.6674, 0.5429], ["Si", 0.3335, 0.0009, 0.5428], ["Si", 0.167, 0.1668, 0.5428], ["Si", 0.3344, 0.5009, 0.5431], ["Si", 0.4998, 0.8331, 0.5429], ["Si", 0.499, 0.3328, 0.5431], ["Si", 0.6667, 0.6668, 0.5426], ["Si", 0.8335, 0.0003, 0.5424], ["Si", 0.6659, 0.1668, 0.5423], ["Si", 0.833, 0.5003, 0.5424], ["Si", 1.0, 0.8338, 0.5426], ["Si", 0.9997, 0.3327, 0.5422], ["C", 0.1667, 0.5, 0.529], ["C", 0.3333, 0.8333, 0.529], ["C", 0.1667, 1.0, 0.529], ["C", 0.3333, 0.3333, 0.529], ["C", 0.5, 0.6667, 0.529], ["C", 0.5, 0.1667, 0.529], ["C", 0.6667, 0.5, 0.529], ["C", 0.8333, 0.8333, 0.529], ["C", 0.6667, 1.0, 0.529], ["C", 0.8333, 0.3333, 0.529], ["C", 0.0, 0.6667, 0.529], ["C", 0.0, 0.1667, 0.529], ["Si", 0.1667, 0.5, 0.4877], ["Si", 0.3333, 0.8333, 0.4877], ["Si", 0.1667, 1.0, 0.4877], ["Si", 0.3333, 0.3333, 0.4877], ["Si", 0.5, 0.6667, 0.4877], ["Si", 0.5, 0.1667, 0.4877], ["Si", 0.6667, 0.5, 0.4877], ["Si", 0.8333, 0.8333, 0.4877], ["Si", 0.6667, 1.0, 0.4877], ["Si", 0.8333, 0.3333, 0.4877], ["Si", 0.0, 0.6667, 0.4877], ["Si", 0.0, 0.1667, 0.4877], ["C", 0.1667, 0.6667, 0.474], ["C", 0.3333, 0.0, 0.474], ["C", 0.1667, 0.1667, 0.474], ["C", 0.3333, 0.5, 0.474], ["C", 0.5, 0.8333, 0.474], ["C", 0.5, 0.3333, 0.474], ["C", 0.6667, 0.6667, 0.474], ["C", 0.8333, 0.0, 0.474], ["C", 0.6667, 0.1667, 0.474], ["C", 0.8333, 0.5, 0.474], ["C", 0.0, 0.8333, 0.474], ["C", 0.0, 0.3333, 0.474], ["Si", 0.1667, 0.6667, 0.4328], ["Si", 0.3333, 0.0, 0.4328], ["Si", 0.1667, 0.1667, 0.4328], ["Si", 0.3333, 0.5, 0.4328], ["Si", 0.5, 0.8333, 0.4328], ["Si", 0.5, 0.3333, 0.4328], ["Si", 0.6667, 0.6667, 0.4328], ["Si", 0.8333, 0.0, 0.4328], ["Si", 0.6667, 0.1667, 0.4328], ["Si", 0.8333, 0.5, 0.4328], ["Si", 0.0, 0.8333, 0.4328], ["Si", 0.0, 0.3333, 0.4328], ["C", 1.0, 0.5, 0.4192], ["C", 0.1667, 0.8333, 0.4192], ["C", 0.0, 0.0, 0.4192], ["C", 0.1667, 0.3333, 0.4192], ["C", 0.3333, 0.6667, 0.4192], ["C", 0.3333, 0.1667, 0.4192], ["C", 0.5, 0.5, 0.4192], ["C", 0.6667, 0.8333, 0.4192], ["C", 0.5, 1.0, 0.4192], ["C", 0.6667, 0.3333, 0.4192], ["C", 0.8333, 0.6667, 0.4192], ["C", 0.8333, 0.1667, 0.4192], ["Si", 1.0, 0.5, 0.3779], ["Si", 0.1667, 0.8333, 0.3779], ["Si", 0.0, 0.0, 0.3779], ["Si", 0.1667, 0.3333, 0.3779], ["Si", 0.3333, 0.6667, 0.3779], ["Si", 0.3333, 0.1667, 0.3779], ["Si", 0.5, 0.5, 0.3779], ["Si", 0.6667, 0.8333, 0.3779], ["Si", 0.5, 1.0, 0.3779], ["Si", 0.6667, 0.3333, 0.3779], ["Si", 0.8333, 0.6667, 0.3779], ["Si", 0.8333, 0.1667, 0.3779], ["C", 0.1667, 0.6667, 0.3642], ["C", 0.3333, 0.0, 0.3642], ["C", 0.1667, 0.1667, 0.3642], ["C", 0.3333, 0.5, 0.3642], ["C", 0.5, 0.8333, 0.3642], ["C", 0.5, 0.3333, 0.3642], ["C", 0.6667, 0.6667, 0.3642], ["C", 0.8333, 0.0, 0.3642], ["C", 0.6667, 0.1667, 0.3642], ["C", 0.8333, 0.5, 0.3642], ["C", 0.0, 0.8333, 0.3642], ["C", 0.0, 0.3333, 0.3642], ["H", 0.1667, 0.6667, 0.3408], ["H", 0.3333, 0.0, 0.3408], ["H", 0.1667, 0.1667, 0.3408], ["H", 0.3333, 0.5, 0.3408], ["H", 0.5, 0.8333, 0.3408], ["H", 0.5, 0.3333, 0.3408], ["H", 0.6667, 0.6667, 0.3408], ["H", 0.8333, 0.0, 0.3408], ["H", 0.6667, 0.1667, 0.3408], ["H", 0.8333, 0.5, 0.3408], ["H", 0.0, 0.8333, 0.3408], ["H", 0.0, 0.3333, 0.3408], ["Si", 0.997, 0.4977, 0.9982], ["Si", 0.1699, 0.8356, 0.0006], ["Si", 0.9942, 0.9971, 0.9987], ["Si", 0.1663, 0.3331, 0.9968], ["Si", 0.333, 0.6677, 0.9984], ["Si", 0.3291, 0.1658, 0.0022], ["Si", 0.4983, 0.5002, 0.9994], ["Si", 0.6644, 0.8348, 0.0023], ["Si", 0.5003, 0.9979, 0.0033], ["Si", 0.665, 0.3323, 0.0015], ["Si", 0.833, 0.6645, 0.0019], ["Si", 0.8335, 0.1661, 0.9998], ["C", 0.165, 0.6646, 0.0128], ["C", 0.3345, 0.0018, 0.0152], ["C", 0.1614, 0.1649, 0.0126], ["C", 0.3318, 0.4994, 0.0122], ["C", 0.4973, 0.8305, 0.0147], ["C", 0.4983, 0.3342, 0.0139], ["C", 0.665, 0.6663, 0.014], ["C", 0.832, 1.0, 0.014], ["C", 0.668, 0.1672, 0.0145], ["C", 0.8323, 0.4978, 0.0138], ["C", 0.9999, 0.8339, 0.0135], ["C", 0.0005, 0.3332, 0.0123], ["Si", 0.1661, 0.6656, 0.0543], ["Si", 0.3333, 0.0002, 0.0557], ["Si", 0.1651, 0.1665, 0.0545], ["Si", 0.3326, 0.4997, 0.0541], ["Si", 0.499, 0.8322, 0.0556], ["Si", 0.4997, 0.3339, 0.0552], ["Si", 0.666, 0.6664, 0.0552], ["Si", 0.8336, 0.0004, 0.0552], ["Si", 0.6675, 0.1671, 0.0555], ["Si", 0.8337, 0.4995, 0.0551], ["Si", 0.0002, 0.8339, 0.0548], ["Si", 0.0007, 0.3337, 0.0541], ["C", 0.1667, 0.5, 0.0685], ["C", 0.3333, 0.8333, 0.0685], ["C", 0.1667, 1.0, 0.0685], ["C", 0.3333, 0.3333, 0.0685], ["C", 0.5, 0.6667, 0.0685], ["C", 0.5, 0.1667, 0.0685], ["C", 0.6667, 0.5, 0.0685], ["C", 0.8333, 0.8333, 0.0685], ["C", 0.6667, 1.0, 0.0685], ["C", 0.8333, 0.3333, 0.0685], ["C", 0.0, 0.6667, 0.0685], ["C", 0.0, 0.1667, 0.0685], ["Si", 0.1667, 0.5, 0.1098], ["Si", 0.3333, 0.8333, 0.1098], ["Si", 0.1667, 1.0, 0.1098], ["Si", 0.3333, 0.3333, 0.1098], ["Si", 0.5, 0.6667, 0.1098], ["Si", 0.5, 0.1667, 0.1098], ["Si", 0.6667, 0.5, 0.1098], ["Si", 0.8333, 0.8333, 0.1098], ["Si", 0.6667, 1.0, 0.1098], ["Si", 0.8333, 0.3333, 0.1098], ["Si", 0.0, 0.6667, 0.1098], ["Si", 0.0, 0.1667, 0.1098], ["C", 0.1667, 0.6667, 0.1235], ["C", 0.3333, 0.0, 0.1235], ["C", 0.1667, 0.1667, 0.1235], ["C", 0.3333, 0.5, 0.1235], ["C", 0.5, 0.8333, 0.1235], ["C", 0.5, 0.3333, 0.1235], ["C", 0.6667, 0.6667, 0.1235], ["C", 0.8333, 0.0, 0.1235], ["C", 0.6667, 0.1667, 0.1235], ["C", 0.8333, 0.5, 0.1235], ["C", 0.0, 0.8333, 0.1235], ["C", 0.0, 0.3333, 0.1235], ["Si", 0.1667, 0.6667, 0.1647], ["Si", 0.3333, 0.0, 0.1647], ["Si", 0.1667, 0.1667, 0.1647], ["Si", 0.3333, 0.5, 0.1647], ["Si", 0.5, 0.8333, 0.1647], ["Si", 0.5, 0.3333, 0.1647], ["Si", 0.6667, 0.6667, 0.1647], ["Si", 0.8333, 0.0, 0.1647], ["Si", 0.6667, 0.1667, 0.1647], ["Si", 0.8333, 0.5, 0.1647], ["Si", 0.0, 0.8333, 0.1647], ["Si", 0.0, 0.3333, 0.1647], ["C", 1.0, 0.5, 0.1783], ["C", 0.1667, 0.8333, 0.1783], ["C", 0.0, 0.0, 0.1783], ["C", 0.1667, 0.3333, 0.1783], ["C", 0.3333, 0.6667, 0.1783], ["C", 0.3333, 0.1667, 0.1783], ["C", 0.5, 0.5, 0.1783], ["C", 0.6667, 0.8333, 0.1783], ["C", 0.5, 1.0, 0.1783], ["C", 0.6667, 0.3333, 0.1783], ["C", 0.8333, 0.6667, 0.1783], ["C", 0.8333, 0.1667, 0.1783], ["Si", 1.0, 0.5, 0.2196], ["Si", 0.1667, 0.8333, 0.2196], ["Si", 0.0, 0.0, 0.2196], ["Si", 0.1667, 0.3333, 0.2196], ["Si", 0.3333, 0.6667, 0.2196], ["Si", 0.3333, 0.1667, 0.2196], ["Si", 0.5, 0.5, 0.2196], ["Si", 0.6667, 0.8333, 0.2196], ["Si", 0.5, 1.0, 0.2196], ["Si", 0.6667, 0.3333, 0.2196], ["Si", 0.8333, 0.6667, 0.2196], ["Si", 0.8333, 0.1667, 0.2196], ["C", 0.1667, 0.6667, 0.2333], ["C", 0.3333, 0.0, 0.2333], ["C", 0.1667, 0.1667, 0.2333], ["C", 0.3333, 0.5, 0.2333], ["C", 0.5, 0.8333, 0.2333], ["C", 0.5, 0.3333, 0.2333], ["C", 0.6667, 0.6667, 0.2333], ["C", 0.8333, 0.0, 0.2333], ["C", 0.6667, 0.1667, 0.2333], ["C", 0.8333, 0.5, 0.2333], ["C", 0.0, 0.8333, 0.2333], ["C", 0.0, 0.3333, 0.2333], ["H", 0.1667, 0.6667, 0.2567], ["H", 0.3333, 0.0, 0.2567], ["H", 0.1667, 0.1667, 0.2567], ["H", 0.3333, 0.5, 0.2567], ["H", 0.5, 0.8333, 0.2567], ["H", 0.5, 0.3333, 0.2567], ["H", 0.6667, 0.6667, 0.2567], ["H", 0.8333, 0.0, 0.2567], ["H", 0.6667, 0.1667, 0.2567], ["H", 0.8333, 0.5, 0.2567], ["H", 0.0, 0.8333, 0.2567], ["H", 0.0, 0.3333, 0.2567], ["Ga", 0.907, 0.5171, 0.8687], ["O", 0.8347, 0.6671, 0.6327], ["O", 0.0844, 0.9998, 0.8229], ["O", 0.1723, 0.8525, 0.6326], ["O", 0.4945, 0.1282, 0.9147], ["Ga", 0.8265, 0.8257, 0.6532], ["Ga", 0.5712, 0.4079, 0.7605], ["O", 0.1848, 0.8514, 0.9659], ["O", 0.7444, 0.8382, 0.8359], ["O", 0.8874, 0.4595, 0.8308], ["O", 0.9672, 0.4362, 0.897], ["O", 0.3297, 0.1933, 0.866], ["Nd", 0.2084, 0.9297, 0.8669], ["O", 0.3664, 0.8448, 0.7419], ["O", 0.1731, 0.2126, 0.682], ["Nd", 0.7747, 0.2864, 0.924], ["Nd", 0.237, 0.5504, 0.7572], ["O", 0.7514, 0.5289, 0.7454], ["O", 0.1665, 0.9529, 0.7597], ["O", 0.6413, 0.4495, 0.7993], ["O", 0.7416, 0.0427, 0.9112], ["O", 0.9038, 0.026, 0.7189], ["Nd", 0.0216, 0.7894, 0.9304], ["Nd", 0.904, 0.2746, 0.8011], ["O", 0.9908, 0.4735, 0.7668], ["Ga", 0.1597, 0.0497, 0.6621], ["O", 0.2792, 0.7913, 0.6858], ["O", 0.6634, 0.3338, 0.6337], ["O", 0.7798, 0.7856, 0.9199], ["O", 0.3455, 0.6766, 0.6354], ["O", 0.7445, 0.1611, 0.7562], ["Ga", 0.4828, 0.1468, 0.9533], ["Nd", 0.9141, 0.6107, 0.7909], ["Ga", 0.4274, 0.8407, 0.6599], ["O", 0.9748, 0.3256, 0.6867], ["Ga", 0.4649, 0.2032, 0.7024], ["O", 0.7011, 0.6827, 0.6808], ["Nd", 0.7158, 0.6688, 0.8747], ["O", 0.1241, 0.0085, 0.9059], ["O", 0.8191, 0.1763, 0.6335], ["Ga", 0.8189, 0.9905, 0.9425], ["O", 0.4966, 0.5209, 0.846], ["Ga", 0.4905, 0.7986, 0.7186], ["O", 0.2172, 0.7605, 0.9089], ["O", 0.5049, 0.3786, 0.6876], ["Ga", 0.3171, 0.75, 0.8308], ["O", 0.8232, 0.6571, 0.9662], ["O", 0.4168, 0.9002, 0.858], ["Ga", 0.6675, 0.5032, 0.6623], ["Ga", 0.7929, 0.0192, 0.7496], ["Ga", 0.2313, 0.8712, 0.7201], ["O", 0.5041, 0.9991, 0.9675], ["Ga", 0.8979, 0.9312, 0.8091], ["O", 0.4293, 0.7651, 0.7994], ["Nd", 0.6854, 0.003, 0.8575], ["O", 0.8272, 0.7704, 0.7848], ["O", 0.6562, 0.1368, 0.8206], ["O", 0.9832, 0.4881, 0.9624], ["O", 0.3131, 0.159, 0.6355], ["O", 0.829, 0.154, 0.964], ["Ga", 0.653, 0.1733, 0.6524], ["O", 0.3422, 0.6794, 0.9628], ["Nd", 0.5736, 0.6535, 0.7969], ["Nd", 0.4495, 0.8646, 0.9215], ["Nd", 0.8258, 0.3761, 0.7218], ["O", 0.6846, 0.8421, 0.6329], ["Nd", 0.0469, 0.6762, 0.667], ["O", 0.2823, 0.0452, 0.6993], ["Nd", 0.8527, 0.7648, 0.7216], ["O", 0.5109, 0.511, 0.9629], ["O", 0.334, 0.1679, 0.9661], ["O", 0.1663, 0.3398, 0.7985], ["Nd", 0.3559, 0.466, 0.6728], ["O", 0.0449, 0.7129, 0.7219], ["O", 0.6291, 0.838, 0.7493], ["O", 0.5191, 0.7224, 0.8916], ["O", 0.1603, 0.3438, 0.6327], ["O", 0.6232, 0.1851, 0.6906], ["O", 0.9177, 0.0649, 0.7815], ["O", 0.169, 0.7842, 0.8165], ["Nd", 0.1668, 0.5159, 0.9288], ["O", 0.9927, 0.0022, 0.633], ["Nd", 0.1708, 0.2718, 0.8452], ["O", 0.9978, 0.488, 0.6318], ["Ga", 0.9941, 0.3277, 0.6477], ["O", 0.5079, 0.0053, 0.6339], ["O", 0.371, 0.6004, 0.7155], ["Nd", 0.2891, 0.2317, 0.9175], ["O", 0.5749, 0.8889, 0.6853], ["O", 0.7082, 0.4327, 0.8813], ["O", 0.3774, 0.1118, 0.8048], ["O", 0.5217, 0.5024, 0.6342], ["O", 0.6629, 0.8355, 0.9655], ["Ga", 0.6716, 0.673, 0.9503], ["Ga", 0.385, 0.5702, 0.8701], ["O", 0.2633, 0.4098, 0.8938], ["Nd", 0.5098, 0.0267, 0.7764], ["O", 0.2435, 0.5725, 0.8481], ["Ga", 0.1978, 0.9526, 0.7984], ["O", 0.815, 0.5003, 0.6833], ["O", 0.9951, 0.8787, 0.6782], ["O", 0.1197, 0.3179, 0.7368], ["O", 0.1735, 0.3363, 0.9612], ["O", 0.4969, 0.2265, 0.7439], ["O", 0.6519, 0.3159, 0.9653], ["Ga", 0.0319, 0.2043, 0.7046], ["O", 0.9739, 0.988, 0.9625], ["Nd", 0.2109, 0.2049, 0.7635], ["Nd", 0.5546, 0.2912, 0.8389], ["O", 0.9253, 0.1569, 0.8441], ["O", 0.9599, 0.7121, 0.8743], ["O", 0.4249, 0.4518, 0.765]]}, "structure_after_r2scan": {"lattice_angstrom": [[9.228, 5.328, 0.0], [-9.228, 5.328, 0.0], [0.0, 0.0, 45.865]], "sites_fractional": [["Si", 0.0005, 0.4999, 0.5974], ["Si", 0.1653, 0.8397, 0.5978], ["Si", 0.9958, 0.0004, 0.596], ["Si", 0.167, 0.3347, 0.5974], ["Si", 0.3361, 0.6675, 0.5994], ["Si", 0.3302, 0.1652, 0.599], ["Si", 0.5042, 0.5003, 0.5995], ["Si", 0.6684, 0.8331, 0.5978], ["Si", 0.4983, 0.9983, 0.5971], ["Si", 0.6642, 0.3342, 0.5977], ["Si", 0.8336, 0.6665, 0.5968], ["Si", 0.8294, 0.1658, 0.5965], ["C", 0.1677, 0.6692, 0.5855], ["C", 0.3343, 0.0014, 0.584], ["C", 0.1655, 0.1674, 0.584], ["C", 0.3357, 0.5009, 0.5853], ["C", 0.5003, 0.8331, 0.5845], ["C", 0.4981, 0.3324, 0.5847], ["C", 0.6668, 0.666, 0.5839], ["C", 0.8306, 0.0015, 0.5832], ["C", 0.6641, 0.1668, 0.5841], ["C", 0.8332, 0.4991, 0.5842], ["C", 0.9981, 0.8341, 0.583], ["C", 0.9986, 0.3325, 0.5839], ["Si", 0.1671, 0.6674, 0.5434], ["Si", 0.3336, 0.0004, 0.5428], ["Si", 0.1668, 0.167, 0.5428], ["Si", 0.3343, 0.5003, 0.5433], ["Si", 0.4997, 0.8328, 0.543], ["Si", 0.4993, 0.333, 0.5432], ["Si", 0.6663, 0.6663, 0.5429], ["Si", 0.8327, 0.0002, 0.5423], ["Si", 0.6658, 0.1666, 0.5426], ["Si", 0.8332, 0.4999, 0.5427], ["Si", 0.9995, 0.8332, 0.5424], ["Si", 0.9997, 0.3329, 0.5425], ["C", 0.1667, 0.5, 0.529], ["C", 0.3333, 0.8333, 0.529], ["C", 0.1667, 1.0, 0.529], ["C", 0.3333, 0.3333, 0.529], ["C", 0.5, 0.6667, 0.529], ["C", 0.5, 0.1667, 0.529], ["C", 0.6667, 0.5, 0.529], ["C", 0.8333, 0.8333, 0.529], ["C", 0.6667, 1.0, 0.529], ["C", 0.8333, 0.3333, 0.529], ["C", 0.0, 0.6667, 0.529], ["C", 0.0, 0.1667, 0.529], ["Si", 0.1667, 0.5, 0.4877], ["Si", 0.3333, 0.8333, 0.4877], ["Si", 0.1667, 1.0, 0.4877], ["Si", 0.3333, 0.3333, 0.4877], ["Si", 0.5, 0.6667, 0.4877], ["Si", 0.5, 0.1667, 0.4877], ["Si", 0.6667, 0.5, 0.4877], ["Si", 0.8333, 0.8333, 0.4877], ["Si", 0.6667, 1.0, 0.4877], ["Si", 0.8333, 0.3333, 0.4877], ["Si", 0.0, 0.6667, 0.4877], ["Si", 0.0, 0.1667, 0.4877], ["C", 0.1667, 0.6667, 0.474], ["C", 0.3333, 0.0, 0.474], ["C", 0.1667, 0.1667, 0.474], ["C", 0.3333, 0.5, 0.474], ["C", 0.5, 0.8333, 0.474], ["C", 0.5, 0.3333, 0.474], ["C", 0.6667, 0.6667, 0.474], ["C", 0.8333, 0.0, 0.474], ["C", 0.6667, 0.1667, 0.474], ["C", 0.8333, 0.5, 0.474], ["C", 0.0, 0.8333, 0.474], ["C", 0.0, 0.3333, 0.474], ["Si", 0.1667, 0.6667, 0.4328], ["Si", 0.3333, 0.0, 0.4328], ["Si", 0.1667, 0.1667, 0.4328], ["Si", 0.3333, 0.5, 0.4328], ["Si", 0.5, 0.8333, 0.4328], ["Si", 0.5, 0.3333, 0.4328], ["Si", 0.6667, 0.6667, 0.4328], ["Si", 0.8333, 0.0, 0.4328], ["Si", 0.6667, 0.1667, 0.4328], ["Si", 0.8333, 0.5, 0.4328], ["Si", 0.0, 0.8333, 0.4328], ["Si", 0.0, 0.3333, 0.4328], ["C", 1.0, 0.5, 0.4192], ["C", 0.1667, 0.8333, 0.4192], ["C", 0.0, 0.0, 0.4192], ["C", 0.1667, 0.3333, 0.4192], ["C", 0.3333, 0.6667, 0.4192], ["C", 0.3333, 0.1667, 0.4192], ["C", 0.5, 0.5, 0.4192], ["C", 0.6667, 0.8333, 0.4192], ["C", 0.5, 1.0, 0.4192], ["C", 0.6667, 0.3333, 0.4192], ["C", 0.8333, 0.6667, 0.4192], ["C", 0.8333, 0.1667, 0.4192], ["Si", 1.0, 0.5, 0.3779], ["Si", 0.1667, 0.8333, 0.3779], ["Si", 0.0, 0.0, 0.3779], ["Si", 0.1667, 0.3333, 0.3779], ["Si", 0.3333, 0.6667, 0.3779], ["Si", 0.3333, 0.1667, 0.3779], ["Si", 0.5, 0.5, 0.3779], ["Si", 0.6667, 0.8333, 0.3779], ["Si", 0.5, 1.0, 0.3779], ["Si", 0.6667, 0.3333, 0.3779], ["Si", 0.8333, 0.6667, 0.3779], ["Si", 0.8333, 0.1667, 0.3779], ["C", 0.1667, 0.6667, 0.3642], ["C", 0.3333, 0.0, 0.3642], ["C", 0.1667, 0.1667, 0.3642], ["C", 0.3333, 0.5, 0.3642], ["C", 0.5, 0.8333, 0.3642], ["C", 0.5, 0.3333, 0.3642], ["C", 0.6667, 0.6667, 0.3642], ["C", 0.8333, 0.0, 0.3642], ["C", 0.6667, 0.1667, 0.3642], ["C", 0.8333, 0.5, 0.3642], ["C", 0.0, 0.8333, 0.3642], ["C", 0.0, 0.3333, 0.3642], ["H", 0.1667, 0.6667, 0.3408], ["H", 0.3333, 0.0, 0.3408], ["H", 0.1667, 0.1667, 0.3408], ["H", 0.3333, 0.5, 0.3408], ["H", 0.5, 0.8333, 0.3408], ["H", 0.5, 0.3333, 0.3408], ["H", 0.6667, 0.6667, 0.3408], ["H", 0.8333, 0.0, 0.3408], ["H", 0.6667, 0.1667, 0.3408], ["H", 0.8333, 0.5, 0.3408], ["H", 0.0, 0.8333, 0.3408], ["H", 0.0, 0.3333, 0.3408], ["Si", 0.9988, 0.4978, 0.9973], ["Si", 0.1702, 0.8352, 0.0004], ["Si", 0.9956, 0.9963, 0.9984], ["Si", 0.1671, 0.3325, 0.9966], ["Si", 0.3335, 0.6671, 0.9979], ["Si", 0.3303, 0.1658, 0.0012], ["Si", 0.4994, 0.4995, 0.9988], ["Si", 0.6648, 0.8344, 0.0017], ["Si", 0.5004, 0.9965, 0.0026], ["Si", 0.6666, 0.3321, 0.001], ["Si", 0.833, 0.6642, 0.0011], ["Si", 0.8342, 0.1655, 0.9994], ["C", 0.1658, 0.6644, 0.0125], ["C", 0.3354, 0.0019, 0.0148], ["C", 0.1629, 0.1646, 0.0122], ["C", 0.3328, 0.4991, 0.0119], ["C", 0.498, 0.83, 0.0143], ["C", 0.4994, 0.3337, 0.0134], ["C", 0.6657, 0.6664, 0.0136], ["C", 0.8326, 0.9995, 0.0137], ["C", 0.6683, 0.1661, 0.0141], ["C", 0.8337, 0.498, 0.0133], ["C", 0.9998, 0.8328, 0.0133], ["C", 0.0009, 0.3329, 0.012], ["Si", 0.1662, 0.6653, 0.054], ["Si", 0.3335, 0.0004, 0.0554], ["Si", 0.1654, 0.1663, 0.0542], ["Si", 0.3327, 0.4996, 0.0538], ["Si", 0.4991, 0.832, 0.0553], ["Si", 0.4998, 0.3337, 0.0548], ["Si", 0.666, 0.6664, 0.0549], ["Si", 0.8336, 0.0002, 0.0549], ["Si", 0.6675, 0.1669, 0.0551], ["Si", 0.834, 0.4995, 0.0547], ["Si", 1.0, 0.8335, 0.0546], ["Si", 0.0007, 0.3337, 0.0538], ["C", 0.1667, 0.5, 0.0685], ["C", 0.3333, 0.8333, 0.0685], ["C", 0.1667, 1.0, 0.0685], ["C", 0.3333, 0.3333, 0.0685], ["C", 0.5, 0.6667, 0.0685], ["C", 0.5, 0.1667, 0.0685], ["C", 0.6667, 0.5, 0.0685], ["C", 0.8333, 0.8333, 0.0685], ["C", 0.6667, 1.0, 0.0685], ["C", 0.8333, 0.3333, 0.0685], ["C", 0.0, 0.6667, 0.0685], ["C", 0.0, 0.1667, 0.0685], ["Si", 0.1667, 0.5, 0.1098], ["Si", 0.3333, 0.8333, 0.1098], ["Si", 0.1667, 1.0, 0.1098], ["Si", 0.3333, 0.3333, 0.1098], ["Si", 0.5, 0.6667, 0.1098], ["Si", 0.5, 0.1667, 0.1098], ["Si", 0.6667, 0.5, 0.1098], ["Si", 0.8333, 0.8333, 0.1098], ["Si", 0.6667, 1.0, 0.1098], ["Si", 0.8333, 0.3333, 0.1098], ["Si", 0.0, 0.6667, 0.1098], ["Si", 0.0, 0.1667, 0.1098], ["C", 0.1667, 0.6667, 0.1235], ["C", 0.3333, 0.0, 0.1235], ["C", 0.1667, 0.1667, 0.1235], ["C", 0.3333, 0.5, 0.1235], ["C", 0.5, 0.8333, 0.1235], ["C", 0.5, 0.3333, 0.1235], ["C", 0.6667, 0.6667, 0.1235], ["C", 0.8333, 0.0, 0.1235], ["C", 0.6667, 0.1667, 0.1235], ["C", 0.8333, 0.5, 0.1235], ["C", 0.0, 0.8333, 0.1235], ["C", 0.0, 0.3333, 0.1235], ["Si", 0.1667, 0.6667, 0.1647], ["Si", 0.3333, 0.0, 0.1647], ["Si", 0.1667, 0.1667, 0.1647], ["Si", 0.3333, 0.5, 0.1647], ["Si", 0.5, 0.8333, 0.1647], ["Si", 0.5, 0.3333, 0.1647], ["Si", 0.6667, 0.6667, 0.1647], ["Si", 0.8333, 0.0, 0.1647], ["Si", 0.6667, 0.1667, 0.1647], ["Si", 0.8333, 0.5, 0.1647], ["Si", 0.0, 0.8333, 0.1647], ["Si", 0.0, 0.3333, 0.1647], ["C", 1.0, 0.5, 0.1783], ["C", 0.1667, 0.8333, 0.1783], ["C", 0.0, 0.0, 0.1783], ["C", 0.1667, 0.3333, 0.1783], ["C", 0.3333, 0.6667, 0.1783], ["C", 0.3333, 0.1667, 0.1783], ["C", 0.5, 0.5, 0.1783], ["C", 0.6667, 0.8333, 0.1783], ["C", 0.5, 1.0, 0.1783], ["C", 0.6667, 0.3333, 0.1783], ["C", 0.8333, 0.6667, 0.1783], ["C", 0.8333, 0.1667, 0.1783], ["Si", 1.0, 0.5, 0.2196], ["Si", 0.1667, 0.8333, 0.2196], ["Si", 0.0, 0.0, 0.2196], ["Si", 0.1667, 0.3333, 0.2196], ["Si", 0.3333, 0.6667, 0.2196], ["Si", 0.3333, 0.1667, 0.2196], ["Si", 0.5, 0.5, 0.2196], ["Si", 0.6667, 0.8333, 0.2196], ["Si", 0.5, 1.0, 0.2196], ["Si", 0.6667, 0.3333, 0.2196], ["Si", 0.8333, 0.6667, 0.2196], ["Si", 0.8333, 0.1667, 0.2196], ["C", 0.1667, 0.6667, 0.2333], ["C", 0.3333, 0.0, 0.2333], ["C", 0.1667, 0.1667, 0.2333], ["C", 0.3333, 0.5, 0.2333], ["C", 0.5, 0.8333, 0.2333], ["C", 0.5, 0.3333, 0.2333], ["C", 0.6667, 0.6667, 0.2333], ["C", 0.8333, 0.0, 0.2333], ["C", 0.6667, 0.1667, 0.2333], ["C", 0.8333, 0.5, 0.2333], ["C", 0.0, 0.8333, 0.2333], ["C", 0.0, 0.3333, 0.2333], ["H", 0.1667, 0.6667, 0.2567], ["H", 0.3333, 0.0, 0.2567], ["H", 0.1667, 0.1667, 0.2567], ["H", 0.3333, 0.5, 0.2567], ["H", 0.5, 0.8333, 0.2567], ["H", 0.5, 0.3333, 0.2567], ["H", 0.6667, 0.6667, 0.2567], ["H", 0.8333, 0.0, 0.2567], ["H", 0.6667, 0.1667, 0.2567], ["H", 0.8333, 0.5, 0.2567], ["H", 0.0, 0.8333, 0.2567], ["H", 0.0, 0.3333, 0.2567], ["Ga", 0.9256, 0.5104, 0.8686], ["O", 0.8346, 0.6632, 0.6329], ["O", 0.0886, 0.99, 0.8309], ["O", 0.1607, 0.8607, 0.6328], ["O", 0.5043, 0.1371, 0.9144], ["Ga", 0.8157, 0.8133, 0.6538], ["Ga", 0.6037, 0.4228, 0.7641], ["O", 0.1853, 0.8522, 0.9659], ["O", 0.7556, 0.832, 0.843], ["O", 0.9372, 0.4745, 0.8299], ["O", 0.9759, 0.4279, 0.8983], ["O", 0.3409, 0.1776, 0.8655], ["Nd", 0.221, 0.9112, 0.8714], ["O", 0.3945, 0.8481, 0.7425], ["O", 0.1658, 0.1855, 0.6781], ["Nd", 0.7812, 0.2816, 0.9254], ["Nd", 0.2499, 0.5036, 0.7573], ["O", 0.7818, 0.5349, 0.7468], ["O", 0.1227, 0.9339, 0.7694], ["O", 0.6735, 0.4458, 0.8017], ["O", 0.7412, 0.0403, 0.9108], ["O", 0.9287, 0.0192, 0.7262], ["Nd", 0.0228, 0.7823, 0.9318], ["Nd", 0.9165, 0.2691, 0.8022], ["O", 0.0089, 0.4572, 0.7648], ["Ga", 0.1445, 0.0311, 0.655], ["O", 0.2881, 0.7998, 0.6819], ["O", 0.6625, 0.3299, 0.6341], ["O", 0.7916, 0.79, 0.9198], ["O", 0.3491, 0.6715, 0.6353], ["O", 0.7523, 0.1497, 0.756], ["Ga", 0.4874, 0.1464, 0.9531], ["Nd", 0.9436, 0.6108, 0.7905], ["Ga", 0.4448, 0.8315, 0.6598], ["O", 0.9811, 0.3086, 0.6896], ["Ga", 0.4803, 0.1998, 0.705], ["O", 0.7064, 0.6733, 0.6825], ["Nd", 0.7326, 0.6618, 0.8771], ["O", 0.1338, 0.9965, 0.9072], ["O", 0.8224, 0.1785, 0.6339], ["Ga", 0.8235, 0.9891, 0.9421], ["O", 0.5216, 0.511, 0.8487], ["Ga", 0.5063, 0.782, 0.7198], ["O", 0.2254, 0.7551, 0.9095], ["O", 0.5078, 0.3661, 0.6876], ["Ga", 0.3594, 0.7663, 0.8333], ["O", 0.8224, 0.6579, 0.9653], ["O", 0.444, 0.8986, 0.8642], ["Ga", 0.6722, 0.4954, 0.664], ["Ga", 0.7944, 0.9995, 0.7535], ["Ga", 0.2601, 0.8613, 0.7182], ["O", 0.5045, 0.9958, 0.9666], ["Ga", 0.9064, 0.9171, 0.8145], ["O", 0.4922, 0.8127, 0.8037], ["Nd", 0.7107, 0.013, 0.8579], ["O", 0.8321, 0.7483, 0.7934], ["O", 0.6697, 0.1488, 0.8227], ["O", 0.9902, 0.49, 0.9612], ["O", 0.3148, 0.1568, 0.6343], ["O", 0.83, 0.1522, 0.9633], ["Ga", 0.6542, 0.1704, 0.6526], ["O", 0.3431, 0.6778, 0.9623], ["Nd", 0.5898, 0.6543, 0.8033], ["Nd", 0.4605, 0.8571, 0.9225], ["Nd", 0.8324, 0.3656, 0.7232], ["O", 0.6795, 0.837, 0.633], ["Nd", 0.0476, 0.6812, 0.6675], ["O", 0.2973, 0.0494, 0.7106], ["Nd", 0.8679, 0.764, 0.7224], ["O", 0.5133, 0.5097, 0.9624], ["O", 0.3382, 0.1692, 0.9649], ["O", 0.1675, 0.2984, 0.7941], ["Nd", 0.3474, 0.4362, 0.6736], ["O", 0.0651, 0.7236, 0.7203], ["O", 0.6511, 0.8091, 0.7471], ["O", 0.5065, 0.6775, 0.9005], ["O", 0.1597, 0.3441, 0.6334], ["O", 0.6343, 0.1813, 0.6912], ["O", 0.8571, 0.0255, 0.7916], ["O", 0.2059, 0.7967, 0.8205], ["Nd", 0.1757, 0.508, 0.9291], ["O", 0.9816, 0.9957, 0.6316], ["Nd", 0.1841, 0.2517, 0.8428], ["O", 0.0022, 0.4895, 0.6336], ["Ga", 0.995, 0.3264, 0.6501], ["O", 0.5113, 0.0011, 0.6342], ["O", 0.3709, 0.5899, 0.7132], ["Nd", 0.2988, 0.2196, 0.9155], ["O", 0.5853, 0.8804, 0.6865], ["O", 0.7247, 0.426, 0.8791], ["O", 0.3845, 0.1211, 0.8011], ["O", 0.5182, 0.4976, 0.6352], ["O", 0.663, 0.8355, 0.9646], ["Ga", 0.6684, 0.6731, 0.9488], ["Ga", 0.3968, 0.5503, 0.872], ["O", 0.2546, 0.3849, 0.8911], ["Nd", 0.5282, 0.0298, 0.7798], ["O", 0.298, 0.5772, 0.8422], ["Ga", 0.2047, 0.956, 0.8047], ["O", 0.8252, 0.4934, 0.6839], ["O", 0.9905, 0.8715, 0.6772], ["O", 0.179, 0.3048, 0.7315], ["O", 0.173, 0.3356, 0.9609], ["O", 0.5254, 0.2426, 0.7459], ["O", 0.6568, 0.3151, 0.9648], ["Ga", 0.043, 0.1826, 0.7052], ["O", 0.9752, 0.9844, 0.9624], ["Nd", 0.2591, 0.1817, 0.7597], ["Nd", 0.5656, 0.2908, 0.841], ["O", 0.9473, 0.171, 0.8456], ["O", 0.9716, 0.7028, 0.8767], ["O", 0.455, 0.4638, 0.7692]]}, "definitions": "The barrier for holes is the channel's valence edge less the insulator's, and that for electrons is the insulator's conduction edge less the channel's. By our own rule, the glass's valence edge passes over one filled level for every 20 anions, which in oxides usually puts it 0.2 to 0.7 eV under the highest, and with nitrogen can put it further. Its conduction edge passes over up to as many empty levels that are spread over fewer than ten atoms.", "run_times": ["r²SCAN and HSE06 on the channel's crystal in our DFT code (8 atoms): 8 s on 16 vCPUs (Intel Xeon).", "melt, quench and vibrations of the glass with PET-MAD, 6 runs (105 atoms): 993 to 2,172 s each on 4 vCPUs (AMD EPYC, Intel Xeon).", "r²SCAN relaxation of the glass in our DFT code, 6 runs (105 atoms): 308 to 794 s each on 16 vCPUs (AMD EPYC, Intel Xeon).", "levels of the glass in our DFT code, once with HSE06 and twice with dielectric-dependent PBE0, 6 runs (105 atoms): 303 to 572 s each on 16 vCPUs (AMD EPYC, Intel Xeon).", "melt and quench of the insulator on the channel with PET-MAD, 10 runs (280 atoms): 1,232 to 1,582 s each on 16 vCPUs (AMD EPYC).", "r²SCAN relaxation of the stack in our DFT code, 10 runs (376 atoms): 237 to 1,007 s each on 16 vCPUs (Intel Xeon)."]}